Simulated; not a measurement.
{"formula": "CaPt2As2", "space_group": "P4/nmm", "property": "electric field gradients and quadrupole couplings", "method": {"name": "r²SCAN", "program": "dft", "known_error": "In our tests on 74 crystals, 83 quadrupole couplings of various elements lay typically 10% from the measured ones, and within 25% four times in five, though small ones can be far off."}, "notes": ["The gradients are for atoms at rest. Vzz is the tensor's principal value of largest size. A coupling is the size of eQVzz/h, for the isotope's tabulated quadrupole moment Q (Stone, IAEA, INDC(NDS)-0833, 2021). A site's number counts its element's sites in the structure's order.", "Spin–orbit coupling is left out, which can move the gradients at and beside Pt. In our tests it moved some heavy elements' by next to nothing, and Bi's in Bi₂Se₃ by over half."], "caution": "Some of these results are doubtful; see the notes after them.", "values": {"sites": {"Ca": {"Vzz_1e21_V_per_m2": -0.05, "asymmetry": 0.0, "isotope": "43Ca", "quadrupole_coupling_size_MHz": 0.047, "highest_NQR_line_MHz": 0.01}, "Pt1": {"Vzz_1e21_V_per_m2": null}, "Pt2": {"Vzz_1e21_V_per_m2": null}, "As1": {"Vzz_1e21_V_per_m2": -6.7, "asymmetry": 0.0, "Vzz_axis": "along c", "isotope": "75As", "quadrupole_coupling_size_MHz": 50.4, "highest_NQR_line_MHz": 25.2}, "As2": {"Vzz_1e21_V_per_m2": -0.51, "asymmetry": 0.0, "Vzz_axis": "along c (towards a neighbouring Pt)", "isotope": "75As", "quadrupole_coupling_size_MHz": 3.86, "highest_NQR_line_MHz": 1.93}}}, "structure": {"origin_choice": 2, "cell": {"a": 4.418, "c": 9.866}, "sites": [["Ca", "2c", 0.25, 0.25, 0.249], ["Pt", "2a", 0.75, 0.25, 0], ["Pt", "2c", 0.25, 0.25, 0.6221], ["As", "2b", 0.75, 0.25, 0.5], ["As", "2c", 0.25, 0.25, 0.8685]], "relaxed_in": "r²SCAN", "starting_structure": "a calculated one from the Alexandria database"}, "ground_state": {"method": "r²SCAN", "program": "dft", "energy_above_hull_meV_per_atom": 129, "magnetic_order": "none"}, "notes_on_the_results": {"notes": ["In 10²¹ V/m², Vzz comes out as −2.32 (asymmetry 0.00) at Pt1 and −2.38 (asymmetry 0.00) at Pt2. That isn't given as a value, since it's what is left of large parts that cancel, on which our codes have disagreed.", "By Löwdin's projections, As1's p orbital along the axis of Vzz holds 1.30 electrons, and the two across it 1.13 each on average; As2's p orbital along the axis of Vzz holds 1.19 electrons, and the two across it 1.25 each on average. These counts move charge from anions to cations, so they compare only between sites with like neighbours, and to about 0.03 electron. In our tests an imbalance of under 0.2 electron followed the gradient poorly.", "At Ca, a coarser mesh of k-points may change the gradient by up to a quarter, or by 0.04 × 10²¹ V/m² where it is small."]}, "run_times": {"this_property": ["r²SCAN single point with electric field gradients (10 atoms, 2,028 k-points): 13 s on 16 vCPUs (AMD EPYC).", "r²SCAN single point with electric field gradients (10 atoms, 968 k-points): 65 s on 4 vCPUs (Intel Xeon).", "r²SCAN single point (10 atoms, 486 k-points): 70 s on 4 vCPUs (Intel Xeon).", "Together these used 12 vCPU-minutes."]}}